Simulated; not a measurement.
{"title": "Later ligand exchange, on hydroxylated α-Al₂O₃(0001), with 15.3 bridging OH per nm²: first Hf(NEtMe)₄ binds at O–H and loses NEtMe as HNEtMe; then the grafted group loses NEtMe as HNEtMe to another O–H; and in this step the grafted group loses NEtMe as HNEtMe to another O–H", "sort": "later ligand exchange", "process": "Steps of this sort occur in a precursor's half-cycle of atomic layer deposition. These molecules and this surface are one of many combinations that were calculated for comparison, and need not be a working process.", "equation": "O–H* + (O)₂Hf(NEtMe)₂* → (O)₃Hf(NEtMe)* + HNEtMe", "notation": "A star marks what is bound to the surface. The atoms before a grafted atom count the surface's hydrogens that its ligands have taken, and it may be bonded to more. NEtMe is ethylmethylamido.", "surface": "hydroxylated α-Al₂O₃(0001), with 15.3 bridging OH per nm², carrying the product of O–H* + Hf(NEtMe)₄ → O–Hf(NEtMe)₃* + HNEtMe, and then of O–H* + O–Hf(NEtMe)₃* → (O)₂Hf(NEtMe)₂* + HNEtMe. Its Hf atom is bonded to two O and one OH of the face's own", "molecules": ["Hf(NEtMe)₄, tetrakis(ethylmethylamido)hafnium (TEMAH)", "HNEtMe, ethylmethylamine"], "series": [{"series": "on several surfaces: first Hf(NEtMe)₄ binds at X–H and loses NEtMe as HNEtMe; then the grafted group loses NEtMe as HNEtMe to another X–H; and in this step the grafted group loses NEtMe as HNEtMe to another X–H", "what_changes": "the surface", "here": "hydroxylated α-Al₂O₃(0001), with 15.3 bridging OH per nm²"}, {"series": "on hydroxylated α-Al₂O₃(0001), with 15.3 bridging OH per nm²: first M(NEtMe)₄ binds at O–H and loses NEtMe as HNEtMe; then the grafted group loses NEtMe as HNEtMe to another O–H; and in this step the grafted group loses NEtMe as HNEtMe to another O–H", "what_changes": "the central atom M", "here": "Hf"}, {"series": "on hydroxylated α-Al₂O₃(0001), with 15.3 bridging OH per nm²: first HfL₄ binds at O–H and loses L as HL; then the grafted group loses L as HL to another O–H; and in this step the grafted group loses L as HL to another O–H", "what_changes": "the ligand L", "here": "NEtMe"}, {"series": "on hydroxylated α-Al₂O₃(0001), with 15.3 bridging OH per nm²: Hf(NEtMe)₄ loses one NEtMe after another, the first as it arrives from the gas", "what_changes": "the number of ligands already lost", "here": 2}], "method": {"slab": "The slab was cut from the bulk crystal, with 4 Al–O₃–Al layers, of which the lowest is held. Each outer Al was replaced by three H. Its back is bare and relaxed. The cell has r²SCAN+rVV10's own lattice constants. For this record DFT relaxed all but the 35 held atoms of the slab's 177 (Al₄₉HfC₆H₃₅N₂O₈₄), in a periodic cell of 12.58 by 12.58 Å at 120° (1.37 nm²) that is 25 Å high.", "dft": "Plane-wave PAW DFT in our DFT code, with a cutoff of 540 eV (around which the plane waves fade out), the Γ point alone, Gaussian smearing of 0.01 eV and a dipole correction. Each gas is one molecule in a box, at the same cutoff. Structures were converged on r²SCAN+rVV10's own forces, to 0.03 eV/Å unless a doubt says otherwise, by our optimiser, in which a learned potential only chooses the next point. Each energy is then a single point with a search for lower electronic states, magnetic ones included. The values in HSE06-D3(BJ), rev-vdW-DF2, RPBE and ωB97M-V are such single points on r²SCAN+rVV10's structures, and not those methods' own minima or saddles. RPBE has no dispersion term, so can put a state that dispersion binds, as it does a large adsorbed molecule, far too high.", "search": "Paths were searched with the potential PET-MAD (PET-MAD-S 1.6, learned from r²SCAN without spin), with D3(BJ) added. From 18 choices of reacting atoms it relaxed 224 poses with the bonds half made, tried to climb from 32 of them to saddles, and drove the bonds from 20 other starts, and found 43 paths, repeats included. The choices were of these sorts: at an OH bonded to two Al and one Hf, with that group's own hydrogen; at an OH bonded to two Al, with that group's own hydrogen; at an OH bonded to two Al and one Hf, with the proton of a neighbour, an OH bonded to two Al; at an OH bonded to two Al, with the proton of a neighbour, an OH bonded to two Al. A second learned potential made 191 further searches for saddles. 8 of the lowest paths were then tried in DFT. The record gives one that runs downhill from the gas if there is one, and otherwise the lowest, preferring those without side reactions. Each saddle has a negative curvature in DFT, and was followed down on both sides. A lower path, or another reaction altogether, may exist.", "zero_point_terms": "They are harmonic, from the vibrations of 20 atoms at and around the reacting bonds, with all the others held. Each is for r²SCAN+rVV10's own states, and needn't suit a method whose value is between others.", "warnings": "The optimiser's points go through the program's interface for dynamics, which can warn of a trajectory's energy whenever the search jumps to an unrelated structure. A real change of electronic state at a given structure shows against its single point, and is then listed as a doubt."}, "known_errors": ["This sort of step missed our check against measurements. Against 4 measured apparent activation energies, of silanes with silica's OH and of water with Al–CH₃, with zero-point terms added, r²SCAN+rVV10 was off by 0.27 eV on average (31% of their mean size), and too low in 2. On the same structures the error was 0.26 eV (30%) in HSE06-D3(BJ), 0.28 eV (33%) in rev-vdW-DF2, 0.48 eV (56%) in RPBE. Of 5 differences over 0.3 eV between those cases, r²SCAN+rVV10 had the right sign in 3, and was off by 0.45 eV (55%) on average. One reference was measured in supercritical CO₂, and one is our slope through two measured rates. No barrier of a metal precursor, or on a nitride, was checked. As a rough test of energies, one molecule's ligand exchanges in r²SCAN+rVV10 released this share of a whole cycle's measured heat, which includes the film's condensation: 72% for Al₂O₃.", "In 97 random steps of this kind, searched with one potential, a second search with twice the tries found a path more than 0.1 eV lower, or one with no barrier, in 16, where barriers averaged 0.9 eV. Three slower ones hadn't ended, and neither search can find a mechanism that wasn't among its routes.", "On our structures, mostly of non-metals, VASP's single points repeated 133 of r²SCAN+rVV10's barriers to 0.008 eV on average (1% of their mean size), and 159 reaction energies to 0.012 eV (1%). A finer k-mesh moved such values by under 0.01 eV on average (under 1%), and by 0.17 eV at most.", "Energies are electronic ones, extrapolated to no smearing, with no zero-point, thermal or entropy terms and no spin–orbit coupling. They hold for this slab and coverage, and the slab's size wasn't varied for this case."], "reacting_bonds": {"site_and_mechanism": "at an OH bonded to two Al and one Hf, with that group's own hydrogen", "bonds_to_form": ["H141–N156"], "bonds_to_break": ["O122–H141"], "bonds_free_to_break_or_stay": ["Hf153–N156"]}, "outcome": "One saddle was found on the path. The path's largest rise is from the path's end to the products apart.", "values": [{"quantity": "barrier", "definition": "The energy of the saddle less that of the surface before the step.", "eV": {"r²SCAN+rVV10": 0.06, "HSE06-D3(BJ)": 0.08, "rev-vdW-DF2": 0.05, "RPBE": 0.11, "ωB97M-V": 0.13}, "agreement": "The slab's 4 methods with dispersion span 0.08 eV.", "zero_point_term_to_add_eV": {"r²SCAN+rVV10": -0.08}}, {"quantity": "reverse barrier", "definition": "The energy of the saddle less that of the path's end.", "eV": {"r²SCAN+rVV10": 0.96, "HSE06-D3(BJ)": 0.97, "rev-vdW-DF2": 0.93, "RPBE": 1.05, "ωB97M-V": 1.09}, "agreement": "The slab's 4 methods with dispersion span 0.16 eV, or 17% of r²SCAN+rVV10's value.", "zero_point_term_to_add_eV": {"r²SCAN+rVV10": -0.18}}, {"quantity": "largest rise", "definition": "Each method's own largest rise from one state to a later one, between the reactants and the products, among the states that it calculated. In r²SCAN+rVV10 it's from the path's end to the products apart.", "eV": {"r²SCAN+rVV10": 1.0, "HSE06-D3(BJ)": 0.97, "rev-vdW-DF2": 0.92, "RPBE": 0.11, "ωB97M-V": 1.08}, "agreement": "The slab's 4 methods with dispersion span 0.16 eV, or 16% of r²SCAN+rVV10's value.", "zero_point_term_to_add_eV": {"r²SCAN+rVV10": -0.08}}, {"quantity": "reaction energy", "definition": "The energy of the products apart less that of the surface before the step. It's negative where the step releases energy. The surface after was relaxed from this path's end, and may not be in its lowest form.", "eV": {"r²SCAN+rVV10": 0.1, "HSE06-D3(BJ)": 0.09, "rev-vdW-DF2": 0.03, "RPBE": -1.05, "ωB97M-V": 0.13}, "agreement": "The slab's 4 methods with dispersion agree on the sign, and span 0.10 eV. RPBE, without dispersion, has the opposite sign to r²SCAN+rVV10.", "zero_point_term_to_add_eV": {"r²SCAN+rVV10": 0.02}}, {"quantity": "reaction energy before anything leaves", "definition": "The energy of the path's end less that of the surface before the step.", "eV": {"r²SCAN+rVV10": -0.91, "HSE06-D3(BJ)": -0.89, "rev-vdW-DF2": -0.88, "RPBE": -0.94, "ωB97M-V": -0.95}, "agreement": "The slab's 4 methods with dispersion agree on the sign, and span 0.07 eV, or 8% of r²SCAN+rVV10's value. RPBE, without dispersion, has the same sign as r²SCAN+rVV10.", "zero_point_term_to_add_eV": {"r²SCAN+rVV10": 0.1}}, {"quantity": "desorption energy of what leaves", "definition": "The energy of the products apart less that of the path's end. It includes the surface's relaxation afterwards, and no barrier to it was searched for.", "eV": {"r²SCAN+rVV10": 1.0, "HSE06-D3(BJ)": 0.97, "rev-vdW-DF2": 0.92, "RPBE": -0.12, "ωB97M-V": 1.08}, "agreement": "The slab's 4 methods with dispersion agree on the sign, and span 0.16 eV, or 16% of r²SCAN+rVV10's value. RPBE, without dispersion, has the opposite sign to r²SCAN+rVV10.", "zero_point_term_to_add_eV": {"r²SCAN+rVV10": -0.08}}], "rate_constants": {"about": "log₁₀ of rates in s⁻¹ over one saddle at one site, by harmonic transition-state theory. Each takes its method's energies, and r²SCAN+rVV10's quantum vibrations of the atoms that the zero-point terms cover, with those under 50 cm⁻¹ raised to that. The spread is that of the methods with dispersion. It isn't the whole error, since tunnelling, other paths, anharmonic motion and the other atoms' entropy are left out. None is given where a barrier is too low for the theory, or from a molecule that the method binds by under 3kT. They haven't been checked against measurements, and aren't rates of growth or etching.", "tables": [{"of": "From the surface before the step over the saddle. Another stretch of the step rises by more than this barrier, so the whole step can be slower.", "rates": [{"celsius": 100, "log10_per_second": {"r²SCAN+rVV10": null, "HSE06-D3(BJ)": null, "rev-vdW-DF2": null, "RPBE": null, "ωB97M-V": 11.7}}, {"celsius": 200, "log10_per_second": {"r²SCAN+rVV10": null, "HSE06-D3(BJ)": null, "rev-vdW-DF2": null, "RPBE": null, "ωB97M-V": 11.9}}, {"celsius": 300, "log10_per_second": {"r²SCAN+rVV10": null, "HSE06-D3(BJ)": null, "rev-vdW-DF2": null, "RPBE": null, "ωB97M-V": 12.0}}, {"celsius": 400, "log10_per_second": {"r²SCAN+rVV10": null, "HSE06-D3(BJ)": null, "rev-vdW-DF2": null, "RPBE": null, "ωB97M-V": 12.1}}]}, {"of": "Backwards from the path's end over the saddle. The molecule can desorb instead, so this doesn't rank gases by how readily they react.", "rates": [{"celsius": 100, "log10_per_second": {"r²SCAN+rVV10": 1.9, "HSE06-D3(BJ)": 1.9, "rev-vdW-DF2": 2.3, "RPBE": null, "ωB97M-V": 0.3}, "spread_in_decades": 2.0}, {"celsius": 200, "log10_per_second": {"r²SCAN+rVV10": 4.2, "HSE06-D3(BJ)": 4.2, "rev-vdW-DF2": 4.5, "RPBE": null, "ωB97M-V": 2.9}, "spread_in_decades": 1.6}, {"celsius": 300, "log10_per_second": {"r²SCAN+rVV10": 5.7, "HSE06-D3(BJ)": 5.7, "rev-vdW-DF2": 6.0, "RPBE": null, "ωB97M-V": 4.6}, "spread_in_decades": 1.4}, {"celsius": 400, "log10_per_second": {"r²SCAN+rVV10": 6.8, "HSE06-D3(BJ)": 6.8, "rev-vdW-DF2": 7.0, "RPBE": null, "ωB97M-V": 5.9}, "spread_in_decades": 1.1}]}]}, "notes": ["A separate search over sites and conformers found no product of this equation alone that lies more than 0.05 eV below this path's."], "states": {"about": "All of these are r²SCAN+rVV10's, unless a key names another method. An atom's number is its place in the cell, and a bonded neighbour is any atom within about 1.3 times the sum of the covalent radii, which at a saddle can be a mere contact. Energies count from the surface before the step, with any arriving gas far away. An imaginary wavenumber is from DFT's curvature along a direction that the optimiser's model gave, so its size is a lower limit. A slab's gap and edges are those of the whole thin slab at its k-points, surface states and underside included, so they aren't the material's own. Where a molecule has no bound empty level, its LUMO is a state of its box. The dipole is the whole cell's, and is positive where its positive end is on top.", "in_order": [{"state": "the surface before the step", "is": "a minimum", "energy_eV": 0.0, "lengths_Å": {"H141–N156": 1.9, "O122–H141": 0.98, "Hf153–N156": 2.13}, "bonded_neighbours_Å": {"O122": "H141 0.98, Al108 1.85, Al101 1.98, Hf153 2.29", "H141": "O122 0.98", "Hf153": "O114 1.92, O133 1.95, O122 2.29, N168 2.11, N156 2.13", "N156": "C157 1.45, C155 1.45, Hf153 2.13"}, "bader_charges_e": {"O122": -1.48, "H141": 0.6, "Hf153": 2.59, "N156": -1.27}, "gap_eV": {"r²SCAN+rVV10": 3.54, "HSE06-D3(BJ)": 4.11}, "band_edges_from_the_vacuum_eV": {"r²SCAN+rVV10": {"highest_filled": -4.35, "lowest_empty": -0.8}, "HSE06-D3(BJ)": {"highest_filled": -4.96, "lowest_empty": -0.85}}, "dipole_e_Å": 0.62}, {"state": "the path's start", "is": "a minimum", "energy_eV": 0.0, "lengths_Å": {"H141–N156": 1.89, "O122–H141": 0.99, "Hf153–N156": 2.13}}, {"state": "the saddle", "is": "a saddle", "energy_eV": 0.06, "lengths_Å": {"H141–N156": 1.42, "O122–H141": 1.13, "Hf153–N156": 2.23}, "angles_deg": {"O122–H141–N156": 145, "Hf153–N156–H141": 72}, "imaginary_wavenumber_per_cm": 563, "bonded_neighbours_Å": {"O122": "H141 1.13, Al108 1.83, Al101 1.96, Hf153 2.20", "H141": "O122 1.13, Hf153 2.23", "Hf153": "O114 1.91, O133 1.94, O122 2.20, N168 2.10, N156 2.23, H141 2.23", "N156": "C157 1.45, C155 1.46, Hf153 2.23"}, "bader_charges_e": {"O122": -1.51, "H141": 0.57, "Hf153": 2.59, "N156": -1.25}, "gap_eV": {"r²SCAN+rVV10": 3.81, "HSE06-D3(BJ)": 4.36}, "dipole_e_Å": 0.73}, {"state": "the path's end", "is": "a minimum", "energy_eV": -0.91, "lengths_Å": {"H141–N156": 1.02, "O122–H141": 2.25, "Hf153–N156": 2.4}, "bonded_neighbours_Å": {"O122": "Al108 1.79, Al101 1.86, Hf153 2.00", "H141": "N156 1.02", "Hf153": "O133 1.91, O114 1.95, O122 2.00, N168 2.14, N156 2.40", "N156": "H141 1.02, C157 1.47, C155 1.47, Hf153 2.40"}, "bader_charges_e": {"O122": -1.56, "H141": 0.41, "Hf153": 2.61, "N156": -1.12}, "gap_eV": {"r²SCAN+rVV10": 3.57, "HSE06-D3(BJ)": 4.07}, "dipole_e_Å": 0.9}, {"state": "the surface after the step", "is": "a minimum", "bonded_neighbours_Å": {"O122": "Al108 1.79, Al101 1.89, Hf153 1.93", "Hf153": "O114 1.92, O122 1.93, O133 1.93, N168 2.06"}, "bader_charges_e": {"O122": -1.52, "Hf153": 2.58}, "gap_eV": {"r²SCAN+rVV10": 3.89, "HSE06-D3(BJ)": 4.47}, "band_edges_from_the_vacuum_eV": {"r²SCAN+rVV10": {"highest_filled": -4.66, "lowest_empty": -0.76}, "HSE06-D3(BJ)": {"highest_filled": -5.29, "lowest_empty": -0.82}}, "dipole_e_Å": 0.58}, {"state": "the leaving gas", "is": "a molecule of C₃H₉N", "lengths_Å": {"H141–N156": 1.01}, "bonded_neighbours_Å": {"H141": "N156 1.01", "N156": "H141 1.01, C157 1.45, C155 1.45"}, "bader_charges_e": {"H141": 0.33, "N156": -1.03}, "homo_lumo_gap_eV": {"r²SCAN+rVV10": 5.15, "HSE06-D3(BJ)": 5.6}}]}, "structures": {"about": "Positions in Å of the reacting groups and the atoms that hold them, with the vacuum along +z. The slab is periodic in its plane, so two bonded atoms may be printed a cell apart. The minima and saddles are r²SCAN+rVV10's.", "the path's start": "Al101 0.92 9.86 11.36; Al108 -1.83 9.36 11.68; O114 1.61 6.69 12.63; O122 -0.29 8.89 12.60; O133 -1.35 6.20 12.68; H141 -0.32 9.31 13.49; Hf153 0.09 6.96 13.77; C154 -2.33 9.48 16.06; C155 -1.38 8.28 15.98; N156 -0.17 8.52 15.20; C157 0.78 9.39 15.86; H158 -2.57 9.84 15.05; H159 -1.86 10.31 16.60; H160 -3.25 9.22 16.58; H161 -1.13 7.94 17.00; H162 -1.92 7.43 15.52; H163 0.39 10.41 16.01; H164 1.68 9.48 15.24; H165 1.08 9.01 16.85; N168 0.24 5.39 15.17", "the saddle": "Al101 0.90 9.85 11.39; Al108 -1.82 9.36 11.70; O114 1.62 6.68 12.62; O122 -0.30 8.91 12.62; O133 -1.35 6.20 12.66; H141 -0.33 9.22 13.71; Hf153 0.09 7.03 13.69; C154 -2.32 9.76 15.93; C155 -1.41 8.54 15.79; N156 -0.18 8.78 15.04; C157 0.82 9.50 15.80; H158 -2.55 10.16 14.95; H159 -1.82 10.54 16.51; H160 -3.24 9.50 16.45; H161 -1.17 8.12 16.79; H162 -1.98 7.73 15.29; H163 0.49 10.51 16.09; H164 1.72 9.61 15.20; H165 1.09 8.97 16.73; N168 0.20 5.61 15.23", "the path's end": "Al101 0.91 9.86 11.40; Al108 -1.72 9.35 11.71; O114 1.54 6.70 12.61; O122 -0.21 8.93 12.56; O133 -1.36 6.18 12.62; H141 -1.33 9.46 14.44; Hf153 -0.07 7.21 13.58; C154 -2.93 9.53 16.51; C155 -2.10 8.37 15.98; N156 -0.98 8.80 15.13; C157 0.12 9.43 15.87; H158 -3.32 10.12 15.68; H159 -2.36 10.19 17.16; H160 -3.78 9.16 17.09; H161 -1.69 7.77 16.79; H162 -2.73 7.71 15.37; H163 -0.18 10.35 16.37; H164 0.93 9.65 15.18; H165 0.49 8.72 16.62; N168 0.25 5.93 15.26"}, "run_times": ["search for the lowest product with the learned potential PET-MAD and D3(BJ), 3 runs (177 to 203 atoms): 536 to 917 s each on 16 vCPUs (Intel Xeon).", "first guesses at the step's saddles with the learned potential PET-MAD and D3(BJ), 3 runs (177 to 203 atoms): 871 to 1,800 s each on 16 vCPUs (AMD EPYC).", "relaxations with a learned potential, and not DFT, 3 runs (164 to 190 atoms): 11 to 69 s each on one shared H100.", "checks of the proposed structures with the learned potential PET-MAD and D3(BJ), 4 runs (177 to 203 atoms): 114 to 276 s each on 8 vCPUs (AMD EPYC).", "r²SCAN+rVV10 relaxation in our DFT code, with the learned potential PET-MAD choosing the steps, 16 runs (154 to 190 atoms): 34 to 181 s each on 16 vCPUs (AMD EPYC, AMD EPYC 9755, Intel Xeon).", "r²SCAN+rVV10 single point in our DFT code, with a search for lower electronic states, 20 runs (154 to 190 atoms): 48 to 210 s each on 16 vCPUs (AMD EPYC, Intel Xeon, Intel Xeon Platinum 8488C).", "r²SCAN+rVV10 relaxation of a molecule in our DFT code, with the learned potential PET-MAD choosing the steps (49 atoms): 60 s on 16 vCPUs (AMD EPYC).", "r²SCAN+rVV10 single point of a molecule in our DFT code, with a search for lower electronic states (49 atoms): 68 s on 16 vCPUs (AMD EPYC).", "search for the step's paths with the learned potential PET-MAD and D3(BJ) (177 atoms): 6,088 s on 16 vCPUs (Intel Xeon).", "searches for saddles and their ends with a learned potential, and not DFT, 3 runs (177 atoms): 20 to 383 s each on one shared H100.", "turning groups about their bonds, with no energies: 3 s on 4 vCPUs (Intel Xeon).", "r²SCAN+rVV10 search for saddles and their ends in our DFT code, with the learned potential PET-MAD choosing the steps (177 atoms): 2,208 s on 16 vCPUs (Intel Xeon).", "r²SCAN+rVV10 relaxation of a molecule in our DFT code, with the learned potential PET-MAD choosing the steps, 2 runs (13 atoms): 34 to 35 s each on 8 vCPUs (AMD EPYC, AMD EPYC 9755).", "r²SCAN+rVV10 single point of a molecule in our DFT code, with a search for lower electronic states, 2 runs (13 atoms): 31 to 53 s each on 8 vCPUs (AMD EPYC, AMD EPYC 9755).", "rev-vdW-DF2 single point of a molecule in our DFT code, with a search for lower electronic states (13 atoms): 39 s on 8 vCPUs (AMD EPYC).", "RPBE single point of a molecule in our DFT code, with a search for lower electronic states (13 atoms): 20 s on 8 vCPUs (AMD EPYC).", "HSE06-D3(BJ) single point of a molecule in our DFT code, with a search for lower electronic states (13 atoms): 33 s on 8 vCPUs (AMD EPYC).", "ωB97M-V single point of a molecule in our DFT code, with a search for lower electronic states (13 atoms): 85 s on 8 vCPUs (AMD EPYC).", "rev-vdW-DF2 single point in our DFT code, with a search for lower electronic states (177 atoms): 110 s on 16 vCPUs (Intel Xeon).", "RPBE single point in our DFT code, with a search for lower electronic states (177 atoms): 36 s on 16 vCPUs (AMD EPYC).", "HSE06-D3(BJ) single point in our DFT code, with a search for lower electronic states (177 atoms): 514 s on 16 vCPUs (AMD EPYC 9755).", "ωB97M-V single point in our DFT code, with a search for lower electronic states (177 atoms): 940 s on 16 vCPUs (Intel Xeon 6975P-C).", "rev-vdW-DF2 single points on 3 structures in our DFT code, with a search for lower electronic states (177 atoms): 298 s on 16 vCPUs (Intel Xeon).", "RPBE single points on 3 structures in our DFT code, with a search for lower electronic states (177 atoms): 194 s on 16 vCPUs (AMD EPYC 9755).", "HSE06-D3(BJ) single points on 3 structures in our DFT code, with a search for lower electronic states (177 atoms): 1,351 s on 16 vCPUs (AMD EPYC 9755).", "ωB97M-V single points on 3 structures in our DFT code, with a search for lower electronic states (177 atoms): 2,881 s on 16 vCPUs (Intel Xeon 6975P-C).", "r²SCAN+rVV10 force constants by finite differences in our DFT code, 4 runs (164 to 177 atoms): 866 to 2,571 s each on 16 vCPUs (AMD EPYC 9755, Intel Xeon, Intel Xeon 6975P-C).", "r²SCAN+rVV10 force constants by finite differences in our DFT code (13 atoms): 392 s on 8 vCPUs (AMD EPYC)."]}